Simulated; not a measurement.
{"formula": "CaY4Ag5", "space_group": "P4/mmm", "property": "orbital make-up of the electronic states", "method": {"name": "r²SCAN, with Löwdin's projections of the states", "program": "our DFT code", "known_error": "In our tests on 61 crystals, our DFT code and VASP agreed within 0.05 eV on a centre and 1 point on a share nine times in ten, but another choice of orbitals often changes a share by 10 to 60% of itself, and typically moves a centre by 0.1 eV, or by 0.3 for an early metal's d and 0.7 for a metal's p."}, "notes": ["Our DFT code projects the states on free atoms' orbitals, made orthogonal by Löwdin's method, and our own script averages over energy, so counts and shares are approximate.", "A shell's centre is the mean energy of the middle 80% of its filled states, over all its element's atoms, and its marks are the means around their 10% and 90% points. Its count includes its share of the bonds, so a formally empty shell has one too.", "Energies are from the Fermi level, and states are counted down to −12 eV, or −17 for Y 4d. A shell may have gaps between its marks, so its centre is a mean and needn't be a level. Weight in a distant band can pull a mark far out, and the centre too.", "Densities of states are of both spins, and are converged to about 5%, except beside narrow peaks and in dips. Those at the Fermi level are averaged over about 0.1 eV, so beside a steep edge they take in its tail.", "The rest of the states lies in shells that aren't named, such as most elements' outer s, or in no orbital, as between the atoms. Most metals' empty p shells aren't projected on, so their neighbours' counts and shares take in part of that weight.", "The empty d shell of Ca is projected on for the shares, and not for the counts.", "The d shells of Ca and Y are wide enough to take in part of the neighbours' states, so their weight in the filled states and at the Fermi level can be too high."], "values": {"filled_shells": {"Y 4d": {"electrons_per_atom": 2.2, "centre_eV": -1.88, "lower_mark_eV": -5.3, "upper_mark_eV": -0.2}, "Ag 4d": {"electrons_per_atom": 9.8, "centre_eV": -5.18, "lower_mark_eV": -5.5, "upper_mark_eV": -4.7}}, "states_at_the_fermi_level_per_eV_per_atom": 0.6, "mean_states_per_eV_per_atom_in_ranges_from_the_fermi_level": {"−1.5 to 0 eV": 0.54, "−0.3 to 0 eV": 0.64, "0 to 0.3 eV": 0.62, "0 to 1.5 eV": 0.78}, "shares_at_the_fermi_level_percent": {"Y 4d": 57, "Ca 3d": 9, "Ag 4d": 4, "the rest": 30}, "states_at_the_fermi_level_per_eV_per_atom_of_its_element": {"Ca 3d": 0.51, "Y 4d": 0.85, "Ag 4d": 0.053}}, "structure": {"cell": {"a": 3.629, "c": 18.29}, "sites": [["Ca", "1a", 0, 0, 0], ["Y", "2g", 0, 0, 0.2023], ["Y", "2g", 0, 0, 0.4012], ["Ag", "1d", 0.5, 0.5, 0.5], ["Ag", "2h", 0.5, 0.5, 0.1089], ["Ag", "2h", 0.5, 0.5, 0.3012]], "relaxed_in": "r²SCAN", "starting_structure": "a calculated one from the Open Quantum Materials Database"}, "ground_state": {"method": "r²SCAN", "program": "our DFT code", "energy_above_hull_meV_per_atom": 6, "magnetic_order": "none"}, "notes_on_the_results": {"notes": ["Within 1.5 eV of the Fermi level the density of states, per eV and atom and averaged over about 0.1 eV, is highest (1.57) at +0.65 eV. It stays above half of that from +0.38 to +0.83 eV. Within 1.5 eV of the Fermi level it is lowest (0.20) at the lower end of that range."]}, "run_times": {"this_property": ["Our DFT code, r²SCAN single point with density of states, 2 runs (10 atoms, 300 k-points, 1,296-point k-mesh for the density of states): 23 to 25 s each on 16 vCPUs (AMD EPYC).", "Of these, the runs added for the analysis of the shells (methods run: r²SCAN) used 6.7 vCPU-minutes.", "Of these, the runs added for the analysis of the Fermi level (methods run: r²SCAN) used 6.1 vCPU-minutes.", "A calculation may also rest on runs that weren't added for it."]}}